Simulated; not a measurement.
{"formula": "HfTi3N2", "space_group": "Amm2", "property": "plasma frequency and Fermi velocity", "method": {"name": "r²SCAN", "program": "The DFT code and BoltzTraP2 26.3.1", "known_error": "In our tests on 28 metals, its plasma frequencies missed the measured ones by 13% in the median and were mostly too high, most of all in the magnets Fe and FeSn, at 1.7 and 2.6 times the measured."}, "notes": ["BoltzTraP2 interpolated the bands from 1001 irreducible k-points. The sums over the Fermi surface are at 300 K, without spin–orbit coupling. The plasma frequency is Drude's, unscreened. All electrons are taken to have one mean free path λ, which isn't calculated. Correlations that make electrons heavier are left out."], "values": {"plasma_frequency_eV": 3.76, "rms_fermi_velocity_1e5_m_per_s": 3.96, "resistivity_times_mean_free_path_1e-16_ohm_m2": 14.1, "lowest_plasma_frequency_eV": 2.83, "highest_plasma_frequency_eV": 5.05, "resistivity_times_mean_free_path_along_best_axis_1e-16_ohm_m2": 7.74, "resistivity_times_mean_free_path_along_worst_axis_1e-16_ohm_m2": 25.3}, "structure": {"cell": {"a": 3.086, "b": 6.994, "c": 7.258}, "sites": [["Hf", "2a", 0, 0, 0], ["Ti", "2a", 0, 0, 0.4114], ["Ti", "4e", 0.5, 0.2008, 0.7064], ["N", "2a", 0, 0, 0.698], ["N", "2b", 0.5, 0, 0.2186]], "relaxed_in": "r²SCAN", "starting_structure": "a calculated one from the Open Quantum Materials Database"}, "ground_state": {"method": "r²SCAN", "program": "dft", "energy_above_hull_meV_per_atom": 30, "magnetic_order": "none"}, "notes_on_the_results": {"notes": ["The plasma frequency is 5.05 eV along a, 2.97 along b and 2.83 along c, with a root mean square of 3.76.", "The resistivity times λ is 7.74 × 10⁻¹⁶ Ω m² along a, 22.7 along b and 25.3 along c, with a harmonic mean of 14.1."]}, "run_times": {"this_property": ["r²SCAN single point with band energies, 3 runs (6 atoms, 576 k-points): from 16 s to 26 s (both of those: bands at 320 k-points) on 4 vCPUs, summing to 62 s.", "r²SCAN single point with band energies, 2 runs (6 atoms, 576 k-points): 8 s (bands at 427 k-points) and 12 s (bands at 1,001 k-points) on 16 vCPUs (AMD EPYC).", "BoltzTraP2, band interpolation and Boltzmann transport, 3 runs (6 atoms, 6 bands): from 3 s (173 irreducible k-points) to 7 s (1,001 irreducible k-points) on 4 vCPUs (AMD EPYC), summing to 14 s.", "Together these used 10 vCPU-minutes."]}}